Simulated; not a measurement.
{"formula": "TiCo", "space_group": "Pm-3m", "property": "shifts of the vibrations at Γ with pressure", "method": {"name": "harmonic modes at Γ, from force constants by displacements in r²SCAN, in cells with 2% less and more volume, with the shape and atoms relaxed, in the same magnetic order", "program": "The DFT code, with our own scripts for the modes and their slopes", "known_error": "In our only test on a metal, Sb, the slope was nearly twice the measured one, while in 14 insulators without moments, half of 62 measured slopes, all under 10 cm⁻¹ per GPa, were met within 0.4."}, "notes": ["A Grüneisen parameter is −d ln ν/d ln V, and a slope is that times the frequency over the bulk modulus, both at zero pressure and 0 K.", "In our tests, two codes' Grüneisen parameters differed by up to 0.15 for lines above 170 cm⁻¹, and mostly by up to 0.4 for those from 90 to 150, and none under 90 was compared.", "The k-points can move a metal's low modes far: in our tests a denser mesh raised one by half in one metal, and made a large imaginary one real in another.", "The remaining notes are on the crystal's structure and ground state.", "r²SCAN can give a metal moments that are too large, or that the real one lacks, and can choose the wrong order."], "caution": "Some of these results are doubtful; see the notes after them.", "structure": {"cell": {"a": 2.988}, "sites": [["Ti", "1a", 0, 0, 0], ["Co", "1b", 0.5, 0.5, 0.5]], "relaxed_in": "r²SCAN", "starting_structure": "a calculated one from the Materials Project"}, "values": {"highest_mode_slope_cm-1_per_GPa": 2.6, "highest_mode_gruneisen_parameter": 1.72, "least_gruneisen_parameter_of_modes_from_50_cm-1": 1.72, "modes": [{"frequency_cm-1": 243, "symmetry": "T1u", "allowed_in": "infrared", "gruneisen_parameter": 1.72, "slope_cm-1_per_GPa": 2.6, "kinetic_energy_and_motion": "Ti 55%, Co 45%"}], "bulk_modulus_GPa": 161}, "measured": ["Measured: bulk modulus 154 GPa."], "ground_state": {"method": "r²SCAN", "program": "dft", "energy_above_hull_meV_per_atom": 0, "magnetic_order": "ferromagnetic"}, "notes_on_the_results": {"notes": ["If it's really a metal, free electrons largely hide the infrared lines.", "A separate calculation of its harmonic spectrum, by frozen waves, found no imaginary mode at its own wavevectors."]}, "run_times": {"this_property": ["r²SCAN relaxation in a fixed cell, 3 runs (2 atoms, 8,788 k-points, spin-polarised, 1 step): 10 to 15 s each on 4 vCPUs (AMD EPYC), summing to 40 s.", "r²SCAN finite-difference Γ-point phonons with their ground state, 3 runs (2 atoms, 8,788 k-points, spin-polarised): 25 to 31 s each on 16 vCPUs, summing to 86 s.", "Together these used 26 vCPU-minutes."]}}